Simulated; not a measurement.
{"formula": "SiO2", "space_group": "Immm", "property": "relaxed structure and formation energy", "method": {"name": "r²SCAN", "program": "dft", "known_error": "On oxides and halides in our tests, it missed measured formation enthalpies by 0.07 eV per atom and volumes by 1% on average. Its competing phases and elements may have used any of our builds. Put on one zero, their energies agreed within 0.13 meV per atom in nine of ten, but about one magnetic run in fifty ended in another state."}, "notes": ["A learned potential took the relaxation's first steps, and DFT finished it. No distortion of lower symmetry was looked for, except any that an order of spins or orbitals brings, so the crystal may be unstable against one.", "The hull is built from a list of measured and predicted phases of these elements, in the same method. Most of those were relaxed by a learned potential and then loosely by DFT, which in a few left the potential's cell as it was.", "A label such as Si1 counts that element's sites, in the structure's order.", "The formation energy is relative to diamond Si and O₂ molecules.", "A real form can lie above another if it is made at high pressure or temperature. DFT can also misrank two forms, as r²SCAN puts rutile above anatase, and hcp Co above bcc.", "The gap in r²SCAN is typically 20 to 30% too narrow, by our tests."], "values": {"formation_energy_eV_per_atom": -3.002, "energy_above_hull_meV_per_atom": 19, "cohesive_energy_eV_per_atom": 6.45, "band_gap_eV": 6.44, "gap_is_direct": true, "least_direct_gap_eV": 6.44, "density_g_per_cm3": 1.77, "volume_Å3_per_atom": 18.78, "magnetic_order": "none", "dimensions_of_bonding": 3, "is_polar": false, "nearest_neighbours_Å": {"Si–O": 1.6}, "neighbours": {"Si1, Si2, Si3 and Si4": "4 O at 1.60 to 1.61 Å [SiO₄ tetrahedron]", "O1, O2, O4, O5, O6, O7 and O8": "2 Si at 1.60 to 1.61 Å (148 to 170° apart)", "O3": "2 Si at 1.61 Å (180° apart)"}, "shortest_distances_of_other_pairs_Å": {"Si–Si": 3.1}, "lowest_mixture_of_other_formulas": [{"formula": "Si6O13", "space_group": "C2/m", "share_of_atoms": 0.745, "formation_energy_eV_per_atom": -2.693, "structure_is_from": "the Materials Project"}, {"formula": "Si5O8", "space_group": "P1", "share_of_atoms": 0.255, "formation_energy_eV_per_atom": -2.453, "structure_is_from": "the Materials Project"}], "energy_above_that_mixture_meV_per_atom": -370}, "measured": ["Measured at 468 K: a = 7.427 Å, b = 14.061 Å and c = 18.760 Å (Journal of the American Chemical Society, 2003; COD 4113639). That crystal was hot, and may have another form when cold. The relaxed one has no thermal expansion. The relaxed volume is 3.5% larger. In the measured cell, the relaxed fractional coordinates put every atom within 0.04 Å of its measured place.", "Measured on SiO2 (amorphous): band gap 8.8 eV (photoconductivity threshold taken as the gap).", "Measured on SiO2 (quartz, P3121): band gap 9.0 eV (approximate).", "Measured on SiO2 (phase not stated): band gap 9.0 eV (indirect).", "Measured on SiO2 (phase not stated): cohesive energy 6.43 eV per atom (heats of formation).", "Measured on SiO2 (α): cohesive energy 1851 kJ/mol, or 6.395 eV per atom (0 K, from formation enthalpies).", "Measured on SiO2 (α): cohesive energy 1851 kJ/mol (0 K, from formation enthalpies).", "Measured on SiO2 (amorphous, fused quartz fiber): density 2.2 g/cm³.", "Measured on SiO2 (hexagonal quartz-like): density 2.65 g/cm³.", "Measured on SiO2 (phase not stated): density 2.65 g/cm³ (crystalline).", "Measured on SiO2 (alpha quartz, P3121): formation enthalpy -910.94 kJ/mol.", "Measured on SiO2 (phase not stated): formation enthalpy -217.7 kcal/mol (298 K, crystalline).", "Measured on SiO2 (crII): formation enthalpy -910.7 kJ/mol (298.15 K, crystalline, low-temperature phase).", "Measured on SiO2 (P42/mnm): optical gap 8.75 eV (single crystal, 290 K, optical absorption threshold).", "Measured on SiO2 (P3221): volume 13.03 Å³/atom (diffraction).", "Measured on SiO2 (P3121): volume 12.62 Å³/atom (diffraction).", "Measured on SiO2 (P3221): volume 12.58 Å³/atom (298 K, diffraction)."], "structure": {"cell": {"a": 7.508, "b": 14.223, "c": 18.998}, "sites": [["Si", "4i", 0, 0, 0.1541], ["Si", "8l", 0, 0.2007, 0.0837], ["Si", "8m", 0.2936, 0, 0.2736], ["Si", "16o", 0.2064, 0.202, 0.3248], ["O", "4g", 0, 0.2107, 0], ["O", "4j", 0.5, 0, 0.2505], ["O", "8k", 0.25, 0.25, 0.25], ["O", "8l", 0, 0.0912, 0.1047], ["O", "8l", 0, 0.2176, 0.344], ["O", "8m", 0.176, 0, 0.2028], ["O", "16o", 0.1761, 0.2507, 0.1143], ["O", "16o", 0.2502, 0.4088, 0.1792]], "relaxed_in": "r²SCAN", "before_relaxation": {"source": "a measured one from the Crystallography Open Database", "space_group": "Immm", "cell": {"a": 7.427, "b": 14.061, "c": 18.76}, "sites": [["Si", "4i", 0, 0, 0.154], ["Si", "8l", 0, 0.2007, 0.0838], ["Si", "8m", 0.2935, 0, 0.2731], ["Si", "16o", 0.2059, 0.202, 0.3245], ["O", "4g", 0, 0.2106, 0], ["O", "4j", 0.5, 0, 0.2501], ["O", "8k", 0.25, 0.25, 0.25], ["O", "8l", 0, 0.091, 0.1044], ["O", "8l", 0, 0.2171, 0.3439], ["O", "8m", 0.1757, 0, 0.2028], ["O", "16o", 0.1771, 0.2505, 0.1141], ["O", "16o", 0.2491, 0.4081, 0.1808]]}}, "notes_on_the_results": {"notes": ["Through its 4 O, each Si shares corners with 4 Si (Si–O–Si 148 to 180°).", "The crystal lies 19 meV per atom above another structure of this formula, a measured one (COD 9005017) in space group P3_221. That structure has a formation energy of −3.021 eV per atom and 12.6 Å³ per atom, and is listed with 9 atoms in its primitive cell. On its own mesh of k-points, that structure's gap is 6.6 eV in r²SCAN.", "No moments survive from a start with parallel spins.", "The band gap is direct, at Γ."]}, "run_times": {"relaxation_and_ground_state": ["The learned potential PET-MAD, first guess at the structure, which DFT may not use (54 atoms): 13 s on 4 vCPUs (Intel Xeon).", "r²SCAN single point (54 atoms, 12 k-points, spin-polarised): 37 s on 16 vCPUs (Intel Xeon).", "r²SCAN single point (54 atoms, 45 k-points): 41 s on 4 vCPUs (AMD EPYC 9R45).", "r²SCAN relaxation (54 atoms, 12 k-points, 4 steps): 3 s on one H100 GPU.", "r²SCAN single point with band energies (54 atoms, 12 k-points, bands at 36 k-points): 26 s on 16 vCPUs (AMD EPYC).", "r²SCAN single point with band energies (54 atoms, 12 k-points, bands at 4 k-points): 45 s on 4 vCPUs (Intel Xeon 6975P-C).", "Together these used 23 vCPU-minutes and 3 s of an H100."]}}